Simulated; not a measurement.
{"formula": "CHAgO2", "space_group": "Pccn", "property": "refractive index and optical absorption", "method": {"name": "r²SCAN+rVV10 by independent particles, moved to HSE06's gap, without excitons, local fields, phonons or spin–orbit coupling", "program": "dft", "known_error": "In our tests on 54 crystals with direct gaps over 1.2 eV, it missed the refractive index measured below the gap by 3% on average, while Abbe numbers were about a quarter too high, and absorption near the edge was often only half the measured."}, "notes": ["Local fields, which are strong in a molecule or a molecular ion, would lower the index most along its bonds, and can halve the birefringence, though they hardly changed a carbonate's.", "Coordinates of k are in the reciprocal axes of the conventional cell.", "The remaining notes are on the crystal's structure and ground state.", "r²SCAN+rVV10 puts Cu's and Ag's filled d levels too high, so such a compound's gap is typically 0.8 to 1.5 eV too narrow, and can close."], "structure": {"cell": {"a": 6.695, "b": 10.389, "c": 6.544}, "sites": [["Ag", "8e", 0.1069, 0.1143, 0.0424], ["H", "8e", 0.1396, 0.6508, 0.0348], ["C", "8e", 0.098, 0.6185, 0.88], ["O", "8e", 0.0147, 0.1919, 0.7221], ["O", "8e", 0.1665, 0.5126, 0.8213]], "relaxed_in": "r²SCAN+rVV10", "starting_structure": "a calculated one from the Materials Cloud three-dimensional crystals database, as copied in the data set Massive Atomic Diversity"}, "values": {"refractive_index_at_long_wavelengths": 1.8, "electronic_permittivity": 3.25, "refractive_index_at_589_nm": 1.84, "refractive_index_at_589_nm_by_polarisation": {"along a": 1.78, "along b": 1.92, "along c": 1.81}, "birefringence_at_long_wavelengths": 0.128, "birefringence_at_589_nm": 0.139, "abbe_number": 35, "onset_of_direct_absorption_at_1_per_μm_eV": 4.56, "onset_above_band_gap_eV": 0.31, "onset_of_direct_absorption_at_10_per_μm_eV": 5.63, "direct_absorption_at_589_nm_per_μm": 0, "efficiency_of_an_ideal_solar_cell_0.5_μm_thick_by_direct_absorption_percent": 0.0}, "ground_state": {"method": "r²SCAN+rVV10", "program": "dft", "energy_above_hull_meV_per_atom": 232, "magnetic_order": "none"}, "notes_on_the_results": {"notes": ["Every transition is moved up by 1.31 eV, which makes the least direct gap 4.35 eV, as in HSE06. The band gap in HSE06 is 4.25 eV, and without phonons nothing is absorbed between the two.", "The transition across r²SCAN+rVV10's least direct gap, at a point near k = (0.14, 0, 0.03), is forbidden or nearly so: its Kane energy 2|p|²/m is under 0.01 eV. The first transition at that point whose mean Kane energy is 1 eV or more lies 2.61 eV higher.", "Some polarisation reaches 1 per μm at 4.54 eV, and at 4.64 eV all of them do, a spread of 0.09 eV. By axis, it is first reached at 4.56 eV along a, 4.54 eV along b and 4.64 eV along c.", "Up to 11 eV, the mean ε₂, smoothed by 0.1 eV, has peaks of 0.76 at 5.0 eV and 4.1 at 8.3 eV.", "The mean indices, the absorption, its onsets and the efficiency are from n and k averaged over the three principal polarisations, whose permittivities are the eigenvalues of the complex tensor. The electronic permittivity is the mean of those eigenvalues in the static limit, and so needn't be the mean index squared.", "The onsets share the error of HSE06's gap. In our tests on crystals other than halides to which it gave 4 to 6 eV, HSE06 missed 14 measured band gaps by 0.4 eV on average, nearly always too narrow, and 28 edges of absorption by as much, either way."]}, "run_times": {"this_property": ["HSE06 single point with band energies (40 atoms, 24 k-points, bands at 7 k-points): 41 s on 16 vCPUs (AMD EPYC).", "r²SCAN+rVV10 single point with independent-particle optics (40 atoms, 36 k-points, 18-point k-mesh for the optics, 249 bands, k·p interpolation between the k-points): 32 s on 16 vCPUs (AMD EPYC).", "r²SCAN+rVV10 single point with independent-particle optics (40 atoms, 36 k-points, 1 k-point for the optics, 59 empty bands): 22 s on 16 vCPUs (AMD EPYC).", "Together these used 25 vCPU-minutes."]}}